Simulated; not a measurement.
{"material": "amorphous Bi₆₂Si₂₅Ti₁₃ oxide", "family": "optical oxide films and glasses", "design": {"base": "Bi", "second": "Si", "second_percent": 25, "third": "Ti", "third_percent": 13, "fourth": null, "fourth_percent": 0}, "nominal_atomic_percent": {"Bi": 23.05, "O": 62.83, "Si": 9.29, "Ti": 4.83}, "method": "One cell of this glass, which learned potentials quenched from the melt and DFT then relaxed. One cell's values scatter about the glass's. Springs kept the hot anions from pairing. So fast a quench leaves more disorder than a real glass has, and the composition may really crystallise or unmix. VASP then calculated the cells in r²SCAN+rVV10 at one k-point, without spin. A cell counts as relaxed if no force is over 0.15 eV/Å. A learned potential proposes how the ions follow a strain or a field, and directions in which it slides are pinned. That can leave one cell's modulus a fifth too high. The moduli are Voigt's averages, an upper bound. Neighbours are counted within 1.32 times the cation's usual distance to its three nearest anions, and their means are over the cations. The mean bond length averages each kind of bond's median. The formation energy is from the elements' crystals and molecules, whose runs had their own cutoff and k-meshes, with no correction. The electrons' responses are plain r²SCAN's. The spectrum is of independent electrons on a finer mesh, with the empty bands raised by HSE06's shift. Tauc's line is fitted where α is 30,000 to 200,000 per cm, and no gap is given where it ends well below the cells' lowest transitions. The index is at 633 nm, from ε∞ in a finite field, with that spectrum's dispersion.", "check_against_measurements": {"summary": "Against measurements on dense films and bulk glasses of oxides and oxynitrides, this method's mean error, and its root-mean-square error in a change, were: density 1% low and 5% (45 cases); Young's modulus 18% low and 21% (29 cases); index 1% high and 3% (34 cases); dielectric constant κ 3% low and 37% (76 cases); Tauc gap 13% low and 23% (31 cases, and 1 with no value). Over amorphous materials of all sorts, they were 1% high and 2% for 50 bond lengths, and 1% high and 13% for 53 coordination numbers. No formation energy or thermal conductivity was compared.", "properties": {"density": {"bar": "met", "least_change_taken_as_resolved": "12%"}, "Young's modulus": {"bar": "missed, with an error in a change of 21% (23% among films), against a bar of 11% and 64% for predicting no change", "least_change_taken_as_resolved": "26%"}, "refractive index": {"bar": "missed, with an error in a change of 4.1% among films, against a bar of 3.5% and 19% for predicting no change", "least_change_taken_as_resolved": "7%"}, "dielectric constant κ": {"bar": "missed, with an error in a change of 37% (45% among films), against a bar of 15% and 90% for predicting no change", "least_change_taken_as_resolved": "57%"}, "Tauc gap": {"bar": "missed, with an error in a change of 23%, against a bar of 9% and 39% for predicting no change", "least_change_taken_as_resolved": "26%"}, "mean bond length": {"bar": "missed, with an error in a change of 2.7% among films, against a bar of 2% and 22% for predicting no change", "least_change_taken_as_resolved": "4%"}, "mean coordination number": {"bar": "missed, with an error in a change of 13% (15% among films), against a bar of 10% and 69% for predicting no change", "least_change_taken_as_resolved": "17%"}}}, "atoms_in_the_cell": {"Bi": 22, "O": 61, "Si": 9, "Ti": 5}, "density_g_per_cm3": 6.792, "youngs_modulus_gpa": 57.369, "mean_coordination": 5.139, "mean_bond_length_angstrom": 2.142, "formation_energy_ev_per_atom": -2.087, "bulk_modulus_gpa": 48.157, "shear_modulus_gpa": 22.04, "failures": [], "structure_from_the_learned_potential": {"cubic_cell_side_angstrom": 11.572, "positions_angstrom": {"Bi": [[4.477, 7.645, 7.538], [2.973, 2.8, 1.433], [0.63, 1.159, 4.174], [1.428, 10.25, 6.815], [3.722, 6.869, 0.962], [2.619, 4.252, 8.456], [9.305, 1.105, 0.674], [9.368, 7.8, 7.056], [1.108, 11.317, 0.953], [11.007, 1.838, 9.527], [7.067, 1.521, 9.099], [9.478, 3.774, 6.645], [10.23, 10.009, 3.888], [3.259, 0.709, 9.508], [7.634, 8.362, 1.579], [2.534, 8.176, 3.932], [4.643, 1.782, 6.407], [9.159, 4.935, 0.348], [7.212, 0.714, 4.065], [0.167, 8.1, 10.522], [4.256, 10.283, 1.601], [5.03, 4.963, 4.267]], "O": [[11.284, 8.373, 3.016], [5.033, 2.502, 1.38], [2.543, 6.576, 7.363], [0.564, 7.183, 0.813], [1.436, 6.029, 4.712], [11.267, 11.44, 7.469], [6.166, 5.321, 8.783], [10.467, 9.574, 11.399], [1.036, 4.815, 9.744], [3.829, 11.394, 6.044], [11.122, 5.739, 2.758], [3.832, 4.377, 5.884], [4.133, 6.781, 3.637], [8.486, 5.813, 7.422], [7.396, 10.714, 9.176], [7.008, 1.176, 0.001], [7.387, 8.507, 7.094], [11.009, 11.487, 2.611], [9.511, 2.87, 10.988], [2.101, 1.124, 2.436], [3.145, 3.888, 3.391], [5.296, 8.431, 1.19], [4.942, 5.633, 11.148], [7.568, 5.899, 11.028], [10.623, 5.778, 5.481], [8.812, 10.723, 6.74], [1.27, 4.384, 6.832], [9.526, 7.119, 1.301], [9.64, 8.773, 8.976], [2.934, 7.618, 10.699], [4.077, 10.003, 3.73], [6.096, 5.852, 6.147], [2.996, 8.955, 8.475], [7.556, 2.161, 2.36], [6.026, 0.156, 2.309], [1.642, 9.898, 10.485], [5.654, 1.985, 4.612], [9.421, 1.669, 7.654], [0.365, 3.744, 4.269], [3.91, 8.801, 5.85], [11.253, 6.436, 8.101], [7.334, 3.607, 7.157], [0.998, 10.656, 4.779], [6.467, 0.673, 7.183], [10.38, 3.947, 8.559], [1.94, 2.26, 8.939], [4.985, 1.873, 9.339], [10.039, 0.859, 5.21], [6.014, 7.669, 9.818], [11.546, 1.289, 0.129], [2.36, 2.091, 5.478], [0.605, 8.307, 6.359], [6.176, 10.338, 5.359], [2.699, 8.744, 1.836], [2.877, 0.916, 11.54], [4.356, 9.934, 10.579], [5.44, 9.705, 8.173], [8.477, 9.978, 2.6], [9.494, 0.246, 10.213], [10.316, 5.833, 10.446], [7.625, 9.391, 11.263]], "Si": [[3.001, 9.098, 10.069], [9.891, 0.377, 6.748], [6.171, 6.075, 10.241], [0.002, 5.32, 4.256], [6.94, 5.197, 7.342], [4.566, 10.194, 5.262], [11.155, 5.236, 9.19], [11.017, 7.183, 1.97], [6.325, 1.557, 1.427]], "Ti": [[2.208, 3.813, 5.111], [7.022, 10.298, 7.154], [0.944, 6.499, 6.609], [6.062, 9.48, 9.877], [9.116, 9.977, 10.213]]}}, "structure_relaxed_by_dft": {"cubic_cell_side_angstrom": 11.403, "positions_angstrom": {"Bi": [[4.561, 7.46, 7.478], [2.902, 2.631, 1.421], [0.68, 1.045, 3.837], [1.537, 10.287, 6.659], [3.607, 6.881, 0.641], [2.619, 4.346, 8.51], [9.071, 1.203, 0.672], [9.2, 7.78, 6.946], [0.658, 10.531, 0.894], [11.058, 1.697, 9.448], [7.024, 2.104, 8.773], [9.481, 3.739, 6.401], [10.115, 9.771, 4.015], [3.549, 0.919, 9.4], [7.326, 8.239, 1.841], [2.691, 7.989, 3.715], [4.475, 1.59, 6.308], [9.016, 4.873, 0.495], [7.186, 0.671, 3.986], [0.132, 7.868, 10.135], [4.085, 10.599, 1.499], [4.763, 4.518, 4.104]], "O": [[11.284, 8.358, 2.825], [5.005, 3.021, 1.696], [2.506, 6.449, 7.317], [0.446, 6.983, 0.647], [1.497, 5.901, 4.67], [11.128, 11.336, 7.611], [6.54, 4.922, 8.812], [10.432, 9.436, 11.317], [0.902, 4.887, 9.72], [3.698, 10.979, 5.702], [10.987, 5.697, 2.692], [3.683, 3.926, 5.945], [4.044, 6.422, 3.191], [8.374, 5.693, 7.045], [7.302, 10.232, 9.222], [6.877, 1.725, 0.004], [7.16, 8.315, 6.91], [10.622, 11.185, 2.511], [9.565, 2.935, 10.934], [2.54, 0.708, 2.382], [2.901, 3.554, 3.513], [5.325, 8.236, 0.491], [4.547, 5.608, 10.392], [7.069, 5.496, 11.37], [10.507, 5.856, 5.384], [8.729, 10.472, 6.796], [1.137, 4.285, 6.865], [9.257, 7.14, 1.436], [9.507, 8.578, 8.977], [2.608, 7.72, 10.296], [4.425, 9.619, 3.485], [5.74, 5.708, 6.294], [2.869, 9.053, 8.11], [7.564, 2.418, 2.418], [5.912, 0.502, 2.207], [1.514, 10.117, 10.097], [5.592, 1.978, 4.604], [9.205, 1.675, 7.392], [0.189, 3.677, 4.314], [4.23, 8.397, 5.609], [11.031, 6.379, 7.972], [7.225, 3.463, 6.871], [0.975, 10.447, 4.508], [6.308, 0.643, 7.362], [10.15, 3.867, 8.408], [1.938, 2.302, 9.189], [4.893, 2.496, 8.875], [10.122, 0.577, 5.15], [6.335, 7.38, 9.579], [0.066, 1.043, 0.145], [1.899, 1.795, 5.641], [0.659, 8.284, 6.262], [6.209, 10.347, 5.36], [2.705, 8.726, 1.645], [3.728, 1.108, 0.043], [4.177, 9.89, 10.379], [5.352, 9.456, 8.232], [8.124, 9.887, 2.913], [9.288, 0.253, 10.074], [9.904, 5.847, 10.215], [7.566, 9.325, 0.005]], "Si": [[2.823, 9.227, 9.711], [9.79, 0.307, 6.74], [6.11, 5.825, 10.107], [0.034, 5.287, 4.185], [6.868, 5.045, 7.207], [4.696, 9.873, 5.062], [10.853, 5.165, 9.063], [10.835, 7.136, 1.886], [6.258, 1.994, 1.487]], "Ti": [[1.949, 3.551, 5.309], [6.858, 10.107, 7.31], [0.926, 6.502, 6.504], [5.974, 9.093, 10.099], [8.93, 9.845, 10.163]]}}, "run_times": ["melt and quench on the learned potential PET-MAD-S 1.6 (with VASP's single points, to correct its pressure), 6 runs (97 to 102 atoms): 7,036 to 9,008 s each on 4 vCPUs (AMD EPYC).", "r²SCAN+rVV10 relaxation in VASP, 6 runs (97 to 102 atoms): 935 to 4,624 s each on 16 vCPUs (AMD EPYC, Intel Xeon).", "r²SCAN response to a field in VASP, 3 runs (97 to 102 atoms): 1,728 to 2,355 s each on 16 vCPUs (AMD EPYC).", "r²SCAN response to a field in VASP (again, by damped steps, as the Born charges had missed their sum rule), 2 runs (97 to 102 atoms): 1,271 to 4,456 s each on 16 vCPUs (AMD EPYC, Intel Xeon).", "r²SCAN+rVV10 force constants in VASP, 3 runs (97 to 102 atoms): 604 to 1,155 s each on 16 vCPUs (AMD EPYC).", "r²SCAN+rVV10 elastic constants in VASP, 5 runs (97 to 102 atoms): 1,164 to 1,697 s each on 16 vCPUs (AMD EPYC, Intel Xeon).", "HSE06 levels in VASP, 4 runs (97 to 102 atoms): 202 to 338 s each on 16 vCPUs (AMD EPYC).", "r²SCAN optical spectrum in VASP, 4 runs (97 to 102 atoms): 740 to 1,178 s each on 16 vCPUs (AMD EPYC, Intel Xeon).", "r²SCAN response to a field in VASP (again, by damped steps, as the Born charges had missed their sum rule), with no result: 2,764 s on 16 vCPUs (Intel Xeon).", "r²SCAN response to a field in VASP, with no result: 8,289 s on 16 vCPUs (AMD EPYC).", "r²SCAN+rVV10 elastic constants in VASP, with no result: 1,752 s on 16 vCPUs (Intel Xeon)."]}